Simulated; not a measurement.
{"formula": "SrIrAl6", "space_group": "P4/mmm", "property": "Bader charges", "method": {"name": "r²SCAN, with Bader's analysis of the density", "program": "our DFT code", "known_error": "In our tests on over 100 crystals, our DFT code's and VASP's mean charges of an element differed by 0.01 e in the median, and by about 0.3 e at most, in perchlorates, where our DFT code's match a calculation with all the electrons."}, "notes": ["Sites are numbered by element in the order of the structure's list, and are given only where an element's atoms differ by 0.05 e or more.", "A Bader charge is not an oxidation state: in a salt it's usually smaller, and in an alloy it also counts how the atoms share the space.", "Our own script averages the atoms' charges, and gives any maximum of the density on a bond between two like atoms of a non-metal or metalloid to those atoms.", "Electrons between the atoms, as in an electride, count as an atom's unless the density has a maximum there.", "The values leave out spin–orbit coupling."], "values": {"mean_charges_e": {"Sr": 1.29, "Ir": -4.5, "Al": 0.53}, "charges_of_unlike_sites_e": {"Al1": -1.05, "Al2": 1.33}, "mean_basin_volumes_Å3": {"Sr": 19.2, "Ir": 40.2, "Al": 16.5}}, "structure": {"cell": {"a": 4.295, "c": 8.602}, "sites": [["Sr", "1a", 0, 0, 0], ["Ir", "1b", 0, 0, 0.5], ["Al", "2h", 0.5, 0.5, 0.1498], ["Al", "4i", 0, 0.5, 0.3416]], "relaxed_in": "r²SCAN", "starting_structure": "a calculated one from the Alexandria database"}, "ground_state": {"method": "r²SCAN", "program": "our DFT code", "energy_above_hull_meV_per_atom": 42, "magnetic_order": "none"}, "run_times": {"this_property": ["Our DFT code, r²SCAN single point with Bader charges (8 atoms, 512 k-points): 17 s on 4 vCPUs (AMD EPYC)."]}}